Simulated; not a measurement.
{"material": "Pnma NiSi(011) on P6₂22 NbSi₂(10-10)", "family": "joints between two conductors", "design": {"substrate": "NbSi2", "film": "NiSi", "fit": 1}, "method": "One abrupt interface between two stoichiometric slabs in vacuum, at 0 K, with the film strained to the substrate. Indices are on the axes of each space group's standard setting. Each crystal was relaxed beforehand in r²SCAN+rVV10 in VASP. The learned potential PET-MAD ranked its faces and endings, and with D3 chose the arrangement, and but for magnetic metals and some other magnets set the film's thinning and inner displacements and each slab's far face, which DFT holds as they are. r²SCAN+rVV10 in our DFT code (PAW, 480 eV, dipole correction) relaxed up to 6 Å on each side of the interface, and the same atoms of each slab alone, for up to three pairs of endings. The values are those of the pair with the highest work of separation less the cost of its two cuts, which is the potential's less what the bare slabs gain in DFT.", "check_against_measurements": {"summary": "The works were compared with published values for 30 pairs. The 6 pairs of solid elements, whose values rest on estimated surface energies, were 0.27 J/m² off (root mean square), but the 24 of a metal on a carbide, nitride or boride, mostly measured as liquid drops and then raised by 28% (the median by which the solid metals' calculated surface energies exceed their liquids' measured surface tensions), were 1.3 J/m² too high on average, and their differences hardly beat predicting none (1.15 against 1.26 J/m²). The work functions of 41 faces, nearly all of elements, were 0.31 eV off, and 0.11 eV too low on average. Works between other compounds, and the distance, are unchecked. About a fifth of the library was added after this comparison: most of its magnets, ordered alloys and semimetals, every crystal of over 24 atoms, and those with Pr, Nd or a noble gas.", "properties": {"work of separation": {"bar": "missed, with an error in a change of 1.18 J/m², against a bar of 0.45 and 1.44 for predicting no change", "least_change_taken_as_resolved": "1.45 J/m²"}, "contact potential": {"bar": "missed, with an error in a change of 0.41 eV, against a bar of 0.30 and 0.82 for predicting no change", "least_change_taken_as_resolved": "0.45 eV"}}}, "warnings": ["Nothing tests how far the two crystals would react in time, or whether this interface could be grown. Other faces, endings or oxygen contents can give very different values."], "caution": "Some of these results are doubtful; see the notes after them.", "substrate": {"formula": "NbSi2", "space_group": "P6_222", "lattice_lengths_A": [4.785, 4.785, 6.576], "face": "(10-10)", "cells_in_the_ending": 1, "outer_planes_before_relaxing": "Nb, Si₂ at 0.7 Å, Si at 1.3 Å, Nb₂ at 2.1 Å", "on_the_relaxed_bare_face": "each element's outermost atom lies at a depth of 0.0 Å for Nb and 0.5 Å for Si", "bare_work_function_eV": 3.61}, "film": {"formula": "NiSi", "space_group": "Pnma", "lattice_lengths_A": [5.109, 3.329, 5.567], "face": "(011)", "cells_in_the_ending": 1, "outer_planes_before_relaxing": "Si₂, Ni₂ at 0.8 Å, Ni₂ at 1.1 Å, Si₂ at 1.9 Å", "on_the_relaxed_bare_face": "each element's outermost atom lies at a depth of 0.0 Å for Si and 0.8 Å for Ni", "note": "The lattice lengths are the unstrained crystal's, and the bare levels the strained film's.", "bare_work_function_eV": 4.86}, "fit": "4 cells of NiSi(011) on 4 of NbSi₂(10-10), with [11-1] along [1-21-3], in 125.8 Å² and 268 atoms; the film is strained by −0.2% and −4.9% in the plane and +2.2% along its normal", "values": {"work_of_separation_J_per_m2": 3.3, "shortest_distance_across_A": 2.29, "contact_potential_eV": 1.25}, "standard_errors": {}, "definitions": {"work_of_separation_J_per_m2": "The energy to part the interface into two relaxed slabs, with the film still strained.", "shortest_distance_across_A": "The shortest distance between an atom of the substrate and one of the film.", "contact_potential_eV": "The film's work function less the substrate's, on the bare faces that join."}, "search": ["the learned potential PET-MAD, with D3's dispersion, relaxed 30 placings of 3 pairs of endings, and has a work of separation of 3.75 J/m² for this one", "NbSi₂ ends, before relaxing and in one cell of its face, in Nb, Si₂ at 0.7 Å, Si at 1.3 Å, Nb₂ at 2.1 Å", "NiSi ends, before relaxing and in one cell of its face, in Si₂, Ni₂ at 0.8 Å, Ni₂ at 1.1 Å, Si₂ at 1.9 Å"], "other_endings": ["in the same DFT with NbSi₂ ending in Si₂, Si at 0.7 Å, Nb₂ at 1.4 Å, Si at 2.2 Å, which ranks 0.49 J/m² behind: contact potential +0.40 eV and work of separation 2.80 J/m², with a bare work function of 4.46 eV for NbSi₂ and Ni–Si nearest across (its joined cell's furthest atom, of Si, moved 2.37 Å; less sure, for a rearranged joined cell)", "in the same DFT with NbSi₂ ending in Si₂, Nb at 0.7 Å, Si₂ at 1.3 Å, Si at 2.0 Å, which ranks 0.70 J/m² behind: contact potential +0.19 eV and work of separation 2.84 J/m², with a bare work function of 4.67 eV for NbSi₂ and Ni–Si nearest across (its joined cell's furthest atom, of Si, moved 2.75 Å; less sure, for a rearranged joined cell and a rearranged bare slab)"], "bonding": "shortest distance across 2.29 Å (Si–Si, the film's atom first); contacts within 1.17 times their covalent radii and 0.7 Å of both atoms' shortest: Si–Si 8.7 per nm² at 2.29–2.54 Å, Si–Nb 12.7 per nm² at 2.42–3.19 Å, Ni–Si 6.4 per nm² at 2.48–2.69 Å, Ni–Nb 11.1 per nm² at 2.50–3.21 Å", "structure": {"cell_A": [[4.785, 6.576, 0.0], [-14.354, 6.576, 0.0], [0.0, 0.0, 40.32]], "symbols": "Si Si Si Nb Nb Si Si Si Nb Si Si Si Nb Nb Si Si Si Nb Si Si Si Nb Nb Si Si Si Nb Si Si Si Nb Nb Si Si Si Nb Si Si Si Nb Nb Si Si Si Nb Si Si Si Nb Nb Si Si Si Nb Si Si Si Nb Nb Si Si Si Nb Si Si Si Nb Nb Si Si Si Nb Si Si Si Nb Nb Si Si Si Nb Si Si Si Nb Nb Si Si Si Nb Si Si Si Nb Nb Si Si Si Nb Si Si Si Nb Nb Si Si Si Nb Si Si Ni Ni Ni Ni Si Si Si Si Ni Ni Ni Ni Si Si Si Si Ni Ni Ni Ni Si Si Si Si Ni Ni Ni Ni Si Si Si Si Ni Ni Ni Ni Si Si Si Si Ni Ni Ni Ni Si Si Si Si Ni Ni Ni Ni Si Si Si Si Ni Ni Ni Ni Si Si Si Si Ni Ni Ni Ni Si Si Si Si Ni Ni Ni Ni Si Si Si Si Ni Ni Ni Ni Si Si Si Si Ni Ni Ni Ni Si Si Si Si Ni Ni Ni Ni Si Si Si Si Ni Ni Ni Ni Si Si Si Si Ni Ni Ni Ni Si Si Si Si Ni Ni Ni Ni Si Si Si Si Ni Ni Ni Ni Si Si Si Si Ni Ni Ni Ni Si Si Si Si Ni Ni Ni Ni Si Si Si Si Ni Ni Ni Ni Si Si", "substrate_atoms": 108, "positions_from_the_learned_potential_A": [[-8.53, 6.82, 7.25], [-5.82, 10.72, 7.26], [-7.17, 8.76, 7.66], [-6.02, 6.55, 8.38], [-8.33, 10.98, 8.37], [-4.78, 8.76, 8.98], [-5.91, 10.98, 9.81], [-8.44, 6.55, 9.81], [-7.18, 8.77, 10.43], [-5.93, 6.59, 11.08], [-8.43, 10.94, 11.08], [-9.57, 8.77, 11.7], [-8.37, 6.58, 12.48], [-5.98, 10.96, 12.48], [-7.17, 8.76, 13.23], [-8.32, 10.96, 13.88], [-6.04, 6.57, 13.91], [-4.79, 8.76, 14.54], [-8.32, 6.55, 15.18], [-6.03, 10.95, 15.2], [-7.19, 8.75, 15.82], [-6.02, 6.56, 16.65], [-8.36, 10.96, 16.59], [-4.88, 8.78, 17.37], [-5.87, 10.88, 18.04], [-8.49, 6.66, 17.9], [-7.27, 8.83, 18.56], [-3.75, 6.82, 7.25], [-5.82, 4.14, 7.26], [-2.39, 8.76, 7.66], [-1.24, 6.55, 8.38], [-8.33, 4.4, 8.37], [0.0, 8.76, 8.98], [-5.91, 4.41, 9.81], [-3.66, 6.55, 9.81], [-2.39, 8.77, 10.43], [-1.14, 6.59, 11.08], [-8.43, 4.37, 11.08], [-4.78, 8.77, 11.7], [-3.59, 6.58, 12.48], [-5.98, 4.38, 12.48], [-2.39, 8.76, 13.22], [-8.32, 4.37, 13.9], [-1.24, 6.57, 13.89], [-4.78, 2.2, 14.51], [-3.53, 6.58, 15.16], [-6.03, 4.39, 15.19], [-2.37, 8.75, 15.78], [-1.16, 6.56, 16.6], [-8.34, 4.35, 16.62], [-4.77, 2.2, 17.29], [-5.83, 4.34, 18.0], [-3.49, 6.6, 17.85], [-2.46, 8.9, 18.43], [-13.32, 6.82, 7.25], [-10.61, 10.72, 7.26], [-11.96, 8.76, 7.66], [-10.81, 6.55, 8.38], [1.24, 4.4, 8.37], [-9.57, 8.76, 8.98], [-10.7, 10.98, 9.81], [-13.22, 6.55, 9.81], [-11.96, 8.77, 10.43], [-10.71, 6.59, 11.08], [1.14, 4.37, 11.08], [0.0, 2.19, 11.7], [-13.16, 6.58, 12.48], [-10.77, 10.96, 12.48], [-11.96, 8.76, 13.22], [1.24, 4.39, 13.89], [-10.82, 6.57, 13.89], [-9.57, 8.76, 14.53], [-13.12, 6.57, 15.19], [-10.84, 10.99, 15.1], [-11.96, 8.75, 15.79], [-10.78, 6.55, 16.61], [1.18, 4.39, 16.56], [-9.59, 8.76, 17.36], [-10.77, 10.82, 17.59], [-13.21, 6.58, 17.99], [-11.94, 8.72, 18.51], [1.04, 6.82, 7.25], [-1.04, 4.14, 7.26], [-2.39, 2.19, 7.66], [3.55, 6.55, 8.38], [-3.54, 4.4, 8.37], [0.0, 2.19, 8.98], [-1.13, 4.41, 9.81], [1.13, 6.55, 9.81], [-2.39, 2.19, 10.43], [3.64, 6.59, 11.08], [-3.64, 4.37, 11.08], [-4.78, 2.19, 11.7], [1.2, 6.58, 12.48], [-1.2, 4.38, 12.48], [-2.39, 2.19, 13.23], [-3.53, 4.38, 13.87], [3.52, 6.59, 13.88], [-0.0, 2.19, 14.53], [1.25, 6.59, 15.2], [-1.24, 4.38, 15.18], [-2.4, 2.2, 15.82], [3.55, 6.59, 16.57], [-3.56, 4.4, 16.57], [-0.01, 2.18, 17.37], [-1.06, 4.39, 18.11], [1.27, 6.47, 18.26], [-2.43, 2.22, 18.55], [-7.44, 4.21, 33.07], [-5.48, 9.12, 33.06], [-5.85, 5.57, 32.28], [-9.4, 7.14, 32.33], [-9.39, 4.44, 32.0], [-5.85, 2.96, 31.97], [-7.84, 5.91, 31.21], [-10.96, 5.8, 31.23], [-5.78, 4.57, 30.27], [-3.82, 9.63, 30.29], [-5.42, 10.95, 29.44], [-7.77, 7.54, 29.44], [-7.73, 4.93, 29.08], [-5.36, 8.31, 29.09], [-6.16, 6.36, 28.25], [-9.31, 6.26, 28.26], [-5.27, 9.98, 27.38], [-6.92, 3.51, 27.37], [-8.5, 4.83, 26.54], [-12.06, 6.38, 26.55], [-6.04, 5.39, 26.18], [-3.68, 8.77, 26.18], [-10.46, 5.17, 25.35], [-7.63, 6.71, 25.35], [-8.36, 3.91, 24.47], [-5.25, 3.94, 24.46], [-6.81, 5.29, 23.58], [-10.32, 6.81, 23.58], [-5.51, 10.85, 23.23], [-1.95, 9.25, 23.28], [-8.74, 5.68, 22.2], [-5.8, 7.16, 22.65], [-6.68, 4.35, 21.44], [-4.69, 9.6, 21.53], [-6.3, 10.81, 20.43], [-8.66, 7.25, 20.41], [-8.55, 4.74, 20.0], [-5.06, 3.08, 20.17], [-6.71, 6.2, 19.43], [-10.46, 6.32, 19.34], [-0.26, 0.92, 33.07], [1.7, 5.83, 33.06], [1.33, 2.28, 32.28], [-2.22, 3.85, 32.33], [-2.21, 1.15, 32.0], [-13.03, 6.25, 31.97], [-0.66, 2.62, 31.21], [-3.78, 2.52, 31.23], [-12.96, 7.86, 30.27], [3.35, 6.34, 30.29], [1.76, 7.66, 29.44], [-0.59, 4.26, 29.44], [-0.55, 1.64, 29.08], [1.81, 5.02, 29.09], [1.02, 3.07, 28.25], [-2.13, 2.97, 28.26], [1.9, 6.69, 27.38], [-14.09, 6.8, 27.37], [-1.32, 1.54, 26.54], [-4.88, 3.09, 26.55], [1.14, 2.1, 26.18], [3.5, 5.48, 26.18], [-3.29, 1.89, 25.35], [-0.45, 3.43, 25.35], [-1.19, 0.59, 24.48], [-12.36, 7.22, 24.46], [0.4, 2.03, 23.7], [-3.19, 3.53, 23.7], [1.68, 7.53, 23.21], [-9.14, 12.5, 23.32], [-1.56, 2.48, 22.49], [1.26, 3.94, 22.5], [0.45, 1.0, 21.69], [2.43, 5.99, 21.58], [0.92, 7.3, 20.61], [-1.54, 4.1, 20.52], [-1.54, 1.31, 20.7], [-12.42, 6.52, 20.33], [0.03, 2.6, 19.75], [-3.49, 4.5, 19.22], [-8.63, 9.14, 33.07], [-11.46, 7.47, 33.06], [-7.04, 10.5, 32.28], [3.76, 5.49, 32.33], [-10.59, 9.37, 32.0], [-7.05, 7.9, 31.97], [-9.03, 10.84, 31.21], [2.2, 4.16, 31.23], [-6.97, 9.5, 30.27], [-9.8, 7.99, 30.29], [-11.4, 9.31, 29.44], [-8.97, 12.48, 29.44], [-8.92, 9.86, 29.08], [-11.34, 6.66, 29.09], [-7.35, 11.29, 28.25], [-10.51, 11.19, 28.26], [-11.25, 8.33, 27.38], [-8.11, 8.44, 27.37], [-9.7, 9.76, 26.54], [1.1, 4.74, 26.55], [-7.24, 10.32, 26.18], [-9.66, 7.12, 26.18], [-11.66, 10.11, 25.35], [-8.82, 11.64, 25.35], [-9.54, 8.76, 24.46], [-6.38, 8.93, 24.47], [-7.98, 10.22, 23.62], [2.82, 5.2, 23.67], [-11.5, 9.11, 23.32], [-7.91, 7.61, 23.18], [-9.94, 10.5, 22.48], [-11.92, 5.51, 22.33], [-7.88, 9.36, 21.47], [-10.67, 7.67, 21.5], [-12.34, 9.06, 20.96], [-9.82, 12.13, 20.89], [-9.82, 9.5, 20.39], [-6.3, 8.04, 20.75], [-8.37, 11.1, 19.36], [2.99, 4.41, 19.81], [-1.46, 5.85, 33.07], [-4.28, 4.19, 33.06], [0.14, 7.21, 32.28], [-3.42, 8.78, 32.33], [-3.41, 6.08, 32.0], [0.13, 4.61, 31.97], [-1.86, 7.55, 31.21], [-4.98, 7.45, 31.23], [0.2, 6.22, 30.27], [-2.63, 4.7, 30.29], [-4.22, 6.02, 29.44], [-1.79, 9.19, 29.44], [-1.75, 6.58, 29.08], [-4.17, 3.38, 29.09], [-0.18, 8.0, 28.25], [-3.33, 7.9, 28.26], [-4.08, 5.04, 27.38], [-0.93, 5.15, 27.37], [-2.52, 6.47, 26.54], [-6.08, 8.03, 26.55], [-0.06, 7.03, 26.18], [-2.48, 3.84, 26.18], [-4.48, 6.82, 25.35], [-1.65, 8.36, 25.35], [-2.36, 5.51, 24.51], [0.78, 5.65, 24.48], [-0.8, 6.95, 23.62], [-4.31, 8.54, 23.66], [-4.28, 5.78, 23.33], [-0.78, 4.38, 23.27], [-2.76, 7.24, 22.46], [-4.75, 2.19, 22.27], [-0.71, 5.98, 21.49], [-3.51, 4.33, 21.63], [-5.03, 5.77, 20.85], [-2.66, 8.94, 20.92], [-2.72, 6.43, 20.29], [0.87, 4.71, 20.24], [-0.81, 7.35, 19.33], [-4.4, 7.88, 19.78]], "relaxed_positions_A": [[-8.53, 6.82, 7.25], [-5.82, 10.72, 7.26], [-7.17, 8.76, 7.66], [-6.02, 6.55, 8.38], [-8.33, 10.98, 8.37], [-4.78, 8.76, 8.98], [-5.91, 10.98, 9.81], [-8.44, 6.55, 9.81], [-7.18, 8.77, 10.43], [-5.93, 6.59, 11.08], [-8.43, 10.94, 11.08], [-9.57, 8.77, 11.7], [-8.37, 6.58, 12.48], [-5.98, 10.96, 12.48], [-7.18, 8.77, 13.21], [-8.31, 10.95, 13.9], [-6.04, 6.57, 13.92], [-4.79, 8.77, 14.54], [-8.34, 6.55, 15.2], [-6.03, 10.95, 15.22], [-7.19, 8.76, 15.83], [-6.02, 6.56, 16.7], [-8.34, 10.96, 16.63], [-4.88, 8.78, 17.41], [-5.85, 10.89, 18.09], [-8.5, 6.65, 17.94], [-7.28, 8.83, 18.61], [-3.75, 6.82, 7.25], [-5.82, 4.14, 7.26], [-2.39, 8.76, 7.66], [-1.24, 6.55, 8.38], [-8.33, 4.4, 8.37], [0.0, 8.76, 8.98], [-5.91, 4.41, 9.81], [-3.66, 6.55, 9.81], [-2.39, 8.77, 10.43], [-1.14, 6.59, 11.08], [-8.43, 4.37, 11.08], [-4.78, 8.77, 11.7], [-3.59, 6.58, 12.48], [-5.98, 4.38, 12.48], [-2.39, 8.77, 13.2], [-8.31, 4.38, 13.91], [-1.24, 6.57, 13.9], [-4.78, 2.2, 14.52], [-3.53, 6.58, 15.18], [-6.02, 4.39, 15.21], [-2.38, 8.76, 15.78], [-1.17, 6.57, 16.64], [-8.33, 4.36, 16.66], [-4.8, 2.19, 17.28], [-5.85, 4.34, 18.02], [-3.51, 6.6, 17.86], [-2.48, 8.91, 18.46], [-13.32, 6.82, 7.25], [-10.61, 10.72, 7.26], [-11.96, 8.76, 7.66], [-10.81, 6.55, 8.38], [1.24, 4.4, 8.37], [-9.57, 8.76, 8.98], [-10.7, 10.98, 9.81], [-13.22, 6.55, 9.81], [-11.96, 8.77, 10.43], [-10.71, 6.59, 11.08], [1.14, 4.37, 11.08], [0.0, 2.19, 11.7], [-13.16, 6.58, 12.48], [-10.77, 10.96, 12.48], [-11.96, 8.76, 13.21], [1.24, 4.39, 13.9], [-10.83, 6.57, 13.9], [-9.57, 8.76, 14.53], [-13.13, 6.57, 15.21], [-10.84, 10.97, 15.13], [-11.97, 8.75, 15.8], [-10.8, 6.55, 16.68], [1.19, 4.38, 16.62], [-9.58, 8.76, 17.32], [-10.76, 10.81, 17.63], [-13.2, 6.55, 18.03], [-11.94, 8.72, 18.54], [1.04, 6.82, 7.25], [-1.04, 4.14, 7.26], [-2.39, 2.19, 7.66], [3.55, 6.55, 8.38], [-3.54, 4.4, 8.37], [0.0, 2.19, 8.98], [-1.13, 4.41, 9.81], [1.13, 6.55, 9.81], [-2.39, 2.19, 10.43], [3.64, 6.59, 11.08], [-3.64, 4.37, 11.08], [-4.78, 2.19, 11.7], [1.2, 6.58, 12.48], [-1.2, 4.38, 12.48], [-2.39, 2.19, 13.21], [-3.52, 4.38, 13.89], [3.52, 6.58, 13.91], [-0.0, 2.19, 14.54], [1.23, 6.58, 15.23], [-1.23, 4.39, 15.21], [-2.4, 2.19, 15.83], [3.53, 6.59, 16.65], [-3.56, 4.38, 16.62], [-0.02, 2.18, 17.4], [-1.05, 4.43, 18.16], [1.23, 6.47, 18.29], [-2.47, 2.25, 18.58], [-7.33, 4.23, 33.13], [-5.37, 9.14, 33.12], [-5.74, 5.58, 32.35], [-9.29, 7.15, 32.4], [-9.29, 4.45, 32.06], [-5.75, 2.98, 32.03], [-7.73, 5.92, 31.28], [-10.86, 5.82, 31.29], [-5.67, 4.59, 30.34], [-3.72, 9.65, 30.35], [-5.31, 10.97, 29.5], [-7.67, 7.56, 29.5], [-7.62, 4.95, 29.15], [-5.26, 8.33, 29.16], [-6.05, 6.38, 28.32], [-9.21, 6.28, 28.32], [-5.17, 9.99, 27.44], [-6.81, 3.53, 27.44], [-8.4, 4.85, 26.61], [-11.95, 6.4, 26.61], [-5.93, 5.41, 26.25], [-3.57, 8.78, 26.25], [-10.36, 5.19, 25.41], [-7.52, 6.73, 25.42], [-8.31, 3.91, 24.52], [-5.2, 3.95, 24.52], [-6.75, 5.28, 23.62], [-10.3, 6.83, 23.63], [-5.47, 10.86, 23.31], [-1.9, 9.25, 23.34], [-8.69, 5.68, 22.31], [-5.77, 7.16, 22.71], [-6.7, 4.33, 21.46], [-4.74, 9.56, 21.61], [-6.31, 10.79, 20.53], [-8.67, 7.24, 20.54], [-8.58, 4.75, 20.1], [-5.07, 3.12, 20.24], [-6.74, 6.17, 19.49], [-10.43, 6.29, 19.44], [-0.16, 0.94, 33.13], [1.8, 5.85, 33.12], [1.44, 2.3, 32.35], [-2.12, 3.87, 32.4], [-2.11, 1.17, 32.06], [-12.92, 6.27, 32.03], [-0.56, 2.64, 31.28], [-3.68, 2.53, 31.29], [-12.85, 7.88, 30.34], [3.46, 6.36, 30.35], [1.86, 7.68, 29.5], [-0.49, 4.27, 29.5], [-0.44, 1.66, 29.15], [1.92, 5.04, 29.16], [1.12, 3.09, 28.32], [-2.03, 2.99, 28.32], [2.01, 6.71, 27.44], [-13.99, 6.81, 27.44], [-1.22, 1.56, 26.61], [-4.78, 3.11, 26.61], [1.24, 2.12, 26.25], [3.61, 5.5, 26.25], [-3.18, 1.9, 25.41], [-0.34, 3.44, 25.42], [-1.14, 0.58, 24.53], [-12.32, 7.24, 24.52], [0.44, 2.03, 23.74], [-3.15, 3.54, 23.75], [1.72, 7.54, 23.27], [-9.09, 12.51, 23.37], [-1.52, 2.48, 22.53], [1.28, 3.94, 22.54], [0.44, 1.01, 21.72], [2.41, 5.98, 21.6], [0.92, 7.32, 20.65], [-1.55, 4.12, 20.58], [-1.54, 1.3, 20.73], [-12.42, 6.5, 20.4], [0.0, 2.6, 19.78], [-3.5, 4.52, 19.26], [-8.53, 9.16, 33.13], [-11.35, 7.49, 33.12], [-6.94, 10.52, 32.35], [3.86, 5.51, 32.4], [-10.48, 9.39, 32.06], [-6.94, 7.91, 32.03], [-8.93, 10.85, 31.28], [2.3, 4.18, 31.29], [-6.87, 9.52, 30.34], [-9.7, 8.0, 30.35], [-11.29, 9.32, 29.5], [-8.86, 12.49, 29.5], [-8.82, 9.88, 29.15], [-11.24, 6.68, 29.16], [-7.25, 11.31, 28.32], [-10.4, 11.21, 28.32], [-11.15, 8.35, 27.44], [-8.01, 8.46, 27.44], [-9.59, 9.78, 26.61], [1.2, 4.76, 26.61], [-7.13, 10.34, 26.25], [-9.55, 7.14, 26.25], [-11.55, 10.12, 25.41], [-8.72, 11.66, 25.42], [-9.5, 8.77, 24.52], [-6.33, 8.94, 24.53], [-7.94, 10.23, 23.67], [2.86, 5.2, 23.7], [-11.47, 9.13, 23.37], [-7.87, 7.61, 23.27], [-9.89, 10.52, 22.52], [-11.87, 5.52, 22.41], [-7.89, 9.33, 21.5], [-10.7, 7.69, 21.52], [-12.37, 9.06, 20.98], [-9.84, 12.16, 20.93], [-9.83, 9.52, 20.44], [-6.31, 7.99, 20.8], [-8.37, 11.09, 19.44], [2.99, 4.41, 19.83], [-1.35, 5.87, 33.13], [-4.18, 4.2, 33.12], [0.24, 7.23, 32.35], [-3.31, 8.8, 32.4], [-3.31, 6.1, 32.06], [0.23, 4.63, 32.03], [-1.75, 7.57, 31.28], [-4.88, 7.47, 31.29], [0.31, 6.23, 30.34], [-2.52, 4.72, 30.35], [-4.12, 6.04, 29.5], [-1.69, 9.21, 29.5], [-1.64, 6.59, 29.15], [-4.06, 3.39, 29.16], [-0.07, 8.02, 28.32], [-3.22, 7.92, 28.32], [-3.97, 5.06, 27.44], [-0.83, 5.17, 27.44], [-2.42, 6.49, 26.61], [-5.97, 8.04, 26.61], [0.05, 7.05, 26.25], [-2.38, 3.85, 26.25], [-4.38, 6.84, 25.41], [-1.54, 8.37, 25.42], [-2.31, 5.52, 24.56], [0.83, 5.66, 24.53], [-0.76, 6.95, 23.65], [-4.28, 8.54, 23.71], [-4.22, 5.8, 23.38], [-0.74, 4.38, 23.32], [-2.72, 7.26, 22.5], [-4.7, 2.21, 22.34], [-0.71, 5.99, 21.51], [-3.52, 4.33, 21.67], [-5.05, 5.77, 20.93], [-2.72, 8.93, 20.96], [-2.74, 6.47, 20.3], [0.87, 4.69, 20.27], [-0.81, 7.4, 19.36], [-4.46, 7.91, 19.76]], "largest_force_eV_per_A": 0.027}, "notes_on_the_results": {"warnings": ["The joined cell has rearranged, moving an atom of Si in NiSi by 1.9 Å, and another search could end elsewhere."]}, "run_times": ["structure search with the learned potential PET-MAD and D3 (268 atoms): 721 s on 16 vCPUs (AMD EPYC).", "r²SCAN+rVV10 relaxation of a slab in our DFT code, 7 runs (108 to 268 atoms): 89 to 2,524 s each on 16 vCPUs (AMD EPYC, Intel Xeon).", "r²SCAN+rVV10 single point of a slab in our DFT code, 7 runs (108 to 268 atoms): 49 to 1,009 s each on 16 vCPUs (AMD EPYC, Intel Xeon)."]}